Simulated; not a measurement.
{"formula": "Cs2TcF6", "space_group": "P-3m1", "property": "magnetic ordering temperature, exchange couplings and magnons", "method": {"name": "r²SCAN fit to collinear orders' energies, with a classical Monte Carlo", "program": "The DFT code and UppASD 6.0.2", "known_error": "On insulators in our tests, it came within a quarter of the measured ordering temperature for 8 of 17, and was mostly too high."}, "notes": ["These values belong to the calculated collinear order, which may well not be the real one, and another order would have others.", "The couplings are from the energies of collinear orders, with the relaxed crystal held. 12 runs were made, in cells of up to 36 atoms. The k-meshes have 18 to 36 points.", "The model leaves out anisotropy, which can hold a collinear order against a small gain.", "The Curie–Weiss temperature is much rougher than an ordering temperature, and can have the wrong sign where couplings compete.", "A coupling's neighbours are the number of such pairs that an atom of its first site has, on average.", "With the same couplings, quantum spins S would have mean-field and Curie–Weiss temperatures (S + 1)/S times as large as these classical ones.", "The remaining notes are on the crystal's structure and ground state.", "r²SCAN can choose the wrong magnetic order, or give one to a crystal that really has none."], "caution": "Some of these results are doubtful; see the notes after them.", "values": {"neel_temperature_K": null, "mean_field_temperature_K": null, "curie_weiss_temperature_K": -2.5, "model_keeps_the_order": false, "magnon_bandwidth_meV": null, "mean_spins_with_what_they_induce_μB": {"Tc": 3.0}, "chief_couplings": [{"pair": "Tc–Tc", "distance_Å": 4.98, "neighbours": 2, "spins": "opposed", "J_meV": -0.12}, {"pair": "Tc–Tc", "distance_Å": 6.26, "neighbours": 6, "spins": "67% opposed", "J_meV": -0.07}, {"pair": "Tc–Tc", "distance_Å": 8.01, "neighbours": 12, "spins": "33% opposed", "J_meV": 0.0}]}, "structure": {"cell": {"a": 6.264, "c": 4.984}, "sites": [["Cs", "2d", "1/3", "2/3", 0.2972], ["Tc", "1a", 0, 0, 0], ["F", "6i", 0.1496, 0.8504, 0.7842]], "relaxed_in": "r²SCAN", "starting_structure": "a measured one from the Crystallography Open Database"}, "ground_state": {"method": "r²SCAN", "program": "dft", "energy_above_hull_meV_per_atom": 0, "magnetic_order": "antiferromagnetic"}, "notes_on_the_results": {"notes": ["They are fitted to E = −Σ J e·e over pairs of unit vectors, so a positive J favours parallel spins. There are 3 couplings, out to 8.0 Å, which take in those of longer bonds. The fit misses the energies by 0.00 meV per spin, where those energies span 0.52 meV per spin.", "All of one atom's couplings add up to: Tc +0.38 meV. In such a sum each counts as positive where it favours this order. In the model, parallel spins lie 0.52 meV per spin above this order, with the structure held.", "Cooled in UppASD, the model ends in a spiral or canted state, 0.04 meV per spin below this order. That gain is 15.8% of the cooled state's energy. In that state the Tc–Tc pairs at 6.26 Å that are parallel in this order have a mean cosine of −0.50, and the Tc–Tc pairs at 6.26 Å that are opposed in this order have a mean cosine of −0.50.", "In a classical Monte Carlo (UppASD) the cooled state orders at 1.0 K, against 1.8 K in mean field. Since that state isn't the collinear order that was calculated, neither of its temperatures is given as a value.", "The remaining notes are on the crystal's structure and ground state.", "An estimate puts this formula's other structure higher. It rests on a stored DFT result in the DFT code's r²SCAN.", "Without a U, the gap in r²SCAN of a compound with moments on an open d shell can be several times too narrow."]}, "run_times": {"this_property": ["r²SCAN single point, 6 runs (18 atoms, spin-polarised): from 8 s (36 k-points) to 17 s (30 k-points) on 4 vCPUs (AMD EPYC), summing to 74 s.", "r²SCAN single point, 6 runs (36 atoms, spin-polarised): from 11 s (18 k-points) to 19 s (20 k-points) on 16 vCPUs (AMD EPYC), summing to 86 s.", "UppASD, classical Heisenberg Monte Carlo temperature scan with the model's ground state (2 spins and 20 couplings per cell, supercells of some thousands of spins): 23 s on 16 vCPUs (AMD EPYC).", "Together these used 34 vCPU-minutes."]}}